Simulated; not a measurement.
{"material": "ZrO2 with Sr on 6.25% of the cation sites and compensating vacancies on 3.12% of the O sites, with the dopants in quasi-random arrangement 3, stress-free", "series": ["ZrO2 with 2 Sr on cation sites and 2 anion vacancies, in a cell of 32 formula units, stress-free: the dopants' arrangement changes"], "method": "Plane-wave PAW DFT in our DFT code, with static nuclei, in a neutral periodic cell of 32 formula units, Zr30Sr2O62. Structures were searched with the learned potential PET-MAD, which also proposed the steps, and relaxed on r²SCAN+rVV10's forces at the k-point (¼, ¼, ¼). Values in r²SCAN, PBEsol and LDA are each relaxed again in that functional, on its own lattice, and HSE06's are single points on the r²SCAN+rVV10 structures. Energies, gaps and charges are taken on four k-points that include Γ, after a search for lower electronic states, which also tries spin in the main method, and in the others if the gap is narrow. A gap is between the last filled and the first empty level there, a defect's included. The smooth cutoff is centred at 570 eV, or 510 eV in HSE06. The cell's edges are free and its angles held. The polar phase's long axis is a, its polar and spacer layers alternate along b, and its polar axis is c. Space groups are those of the pure oxides. The starting state was tested for a plateau by relaxing its atoms further, towards 0.001 eV/Å, and then its cell if they moved, and any fall of over 0.5 meV per formula unit was kept. The reversed states and any minimum on a route weren't tested so. The cations are in one fixed quasi-random arrangement. VASP 6.6.1 repeated the r²SCAN+rVV10 points at (¼, ¼, ¼) and 600 eV. Coordinations are Hoppe's effective ones, with their weighted bond lengths. The dopants' and vacancies' sites aren't searched again in the reversed state, so it can differ in energy. Uniform reversal is a climbing elastic band on which the rows of anions along c are held in step, as is the ions' net shift along a and b. The atoms are otherwise free. A barrier is its top over the starting state. That top wasn't tested for a second unstable direction, so a lower way may lie beside it. The polarisation is half the charge that a reversal moves along c, by Berry phases. Those phases, and the images' and the reversed state's energies, are at (¼, ¼, ¼). The steepest slope is the field along c at which the band's own path would run downhill throughout. Nothing is relaxed in a field, so it only estimates the intrinsic coercive field. Real films switch by nuclei and moving walls, at lower fields. The free path holds no atoms, and its barrier depends on the cell's size. It was searched with PET-MAD, on which its way between the saddles rests. The other methods have only the saddle that is highest in the main one.", "known_errors": ["The checks against measurements give mean differences, for r²SCAN+rVV10 unless another method is named. Our marks were set beforehand. A value's is in brackets, and changes between compositions or stresses have to be within 50% of their size, with 80% going the right way.", "The polarisation by the tetragonal route, against spontaneous ones inferred from Y-doped HfO2 films: 12% off on 3 values (mark 20%). This met our marks.", "That polarisation, against √3 times the remanent one of (111) HfO2 films with Ce, Y or Zr: 2.1 times as large on 5 values (mark 20%); the changes are 46% off; 2 of 2 go the right way. This missed our marks. A remanent value counts only the part of a film that is polar and switches.", "The steepest slope of a uniform reversal's energy against its polarisation, on the route where it's least, against the coercive fields along c of (111) HfO2 films with Ce, Y or Zr: 7.7 times as large on 5 values (mark 50%). This missed our marks. Films switch by nuclei and moving walls.", "Barriers have no measured values. Other dopants weren't checked, nor the effects of vacancies or strain.", "VASP's r²SCAN+rVV10 differs by 4% on 22 barriers (of 74 meV per formula unit on average).", "In undoped crystals, on 24 barriers (of 106 meV per formula unit on average), the differences from the RPA are 5% for r²SCAN+rVV10, 7% for r²SCAN, 5% for PBEsol, 9% for LDA and 12% for HSE06.", "The free path is searched twice, the second time harder, and the lower sound one is kept. ", "Our DFT code warns that the Berry phases' mesh is coarse, but 2×2×4 k-points changed 15 polarisations by 0.3% at most.", "Another quasi-random arrangement of the dopants changed 48 uniform barriers by 11% on average, and 37 meV per formula unit at most."], "starting_state": {"r²SCAN+rVV10": {"a_b_c_A": [5.295, 5.073, 5.126], "volume_per_cation_site_A3": 34.43, "by_element": {"Sr": {"coordination": 6.3, "bond_A": 2.448, "bader_charge_e": 1.59}, "Zr": {"coordination": 6.5, "bond_A": 2.138, "bader_charge_e": 2.68}, "O": {"coordination": 3.3, "bond_A": 2.141, "bader_charge_e": -1.35}}, "mean_anion_shifts_from_fluorite_A": {"tetragonal_along_a": 0.345, "polar_along_c": 0.277, "antipolar_along_c": 0.276}}, "gap_eV": {"r²SCAN+rVV10": 3.94, "HSE06": 5.05}}, "uniform_reversal": {"by the tetragonal structure": {"motion": "The threefold oxygens go back through their fluorite sites, and the same layers end polar.", "no_band_to_a_reversed_state": "In r²SCAN+rVV10 the reversed state relaxed to a structure nearer to the tetragonal phase. It ended 0.34 Å rms from the pure tetragonal phase, with 3 atoms over 0.7 Å from its sites, and 21% of the way to the antipolar phase.", "r²SCAN+rVV10": {"tetragonal_minimum": "a distorted one, in which only 31% of the Hf and Zr that could have eight bonds keep them", "anions'_mean_travel_against_the_cations_A": 0.208, "effective_charge_of_an_anion_over_that_travel_e": -1.98, "images": {"charge_switched_uC_per_cm2": [0.0, 5.6, 11.4, 17.7, 25.5, 31.7, 37.2], "energy_meV_per_formula_unit": [0.0, 7.3, 20.4, 25.6, 18.0, 2.8, -5.0], "largest_force_left_eV_per_A": 0.04}}, "top": {"r²SCAN+rVV10": {"a_b_c_A": [5.248, 5.114, 5.135], "volume_per_cation_site_A3": 34.45, "by_element": {"Sr": {"coordination": 6.6, "bond_A": 2.452, "bader_charge_e": 1.59}, "Zr": {"coordination": 6.4, "bond_A": 2.136, "bader_charge_e": 2.68}, "O": {"coordination": 3.2, "bond_A": 2.142, "bader_charge_e": -1.35}}, "mean_anion_shifts_from_fluorite_A": {"tetragonal_along_a": 0.29, "polar_along_c": 0.169, "antipolar_along_c": 0.155}}, "gap_eV": {"r²SCAN+rVV10": 4.01, "HSE06": 5.14}}}, "with the layers changing roles": {"motion": "The spacer layers turn polar as the polar ones turn into spacers. Halfway is the Pbcn structure, or the tetragonal one where the antipolar shift vanishes.", "barrier_meV_per_formula_unit": {"r²SCAN+rVV10": 50.2, "r²SCAN": 48.3, "PBEsol": 47.5, "LDA": 44.7, "HSE06": 46.9, "r²SCAN+rVV10 in VASP": 50.0}, "polarisation_uC_per_cm2": {"r²SCAN+rVV10": 43.2, "r²SCAN": 41.5, "PBEsol": 43.4, "LDA": 43.7}, "steepest_slope_as_a_field_there_and_back_MV_per_cm": {"r²SCAN+rVV10": [8.2, 4.5], "r²SCAN": [8.3, 4.7], "PBEsol": [7.9, 4.2], "LDA": [9.2, 4.8]}, "reversed_state's_energy_meV_per_formula_unit": {"r²SCAN+rVV10": 40.5, "r²SCAN": 38.1, "PBEsol": 38.8, "LDA": 41.1}, "antipolar_shift_near_halfway_A": {"r²SCAN+rVV10": 0.06, "r²SCAN": 0.07, "PBEsol": 0.06, "LDA": 0.07}, "r²SCAN+rVV10": {"anions'_mean_travel_against_the_cations_A": 0.483, "effective_charge_of_an_anion_over_that_travel_e": -1.98, "images": {"charge_switched_uC_per_cm2": [0.0, 0.0, 0.2, 0.0, 2.1, 6.1, 12.2, 21.0, 34.1, 56.1, 71.7, 78.7, 86.4], "energy_meV_per_formula_unit": [0.0, 0.1, 0.0, 0.0, 0.7, 4.7, 15.1, 27.5, 29.1, 32.8, 50.2, 45.9, 40.5], "largest_force_left_eV_per_A": 0.03}}, "top": {"r²SCAN+rVV10": {"a_b_c_A": [5.247, 5.134, 5.129], "volume_per_cation_site_A3": 34.55, "by_element": {"Sr": {"coordination": 6.4, "bond_A": 2.42, "bader_charge_e": 1.59}, "Zr": {"coordination": 6.2, "bond_A": 2.133, "bader_charge_e": 2.68}, "O": {"coordination": 3.2, "bond_A": 2.141, "bader_charge_e": -1.35}}, "mean_anion_shifts_from_fluorite_A": {"tetragonal_along_a": 0.302, "polar_along_c": -0.115, "antipolar_along_c": 0.142}}, "gap_eV": {"r²SCAN+rVV10": 3.95, "HSE06": 5.04}}}, "across the cation planes": {"motion": "The threefold oxygens go on through a plane of cations, by the Pbcm structure. That moves charge the opposite way to the other two routes.", "barrier_meV_per_formula_unit": {"r²SCAN+rVV10": 125.4, "r²SCAN": 134.9, "PBEsol": 128.8, "LDA": 126.8, "HSE06": 153.3, "r²SCAN+rVV10 in VASP": 125.7}, "polarisation_uC_per_cm2": {"r²SCAN+rVV10": 62.0, "r²SCAN": 63.2, "PBEsol": 62.3, "LDA": 62.6}, "steepest_slope_as_a_field_there_and_back_MV_per_cm": {"r²SCAN+rVV10": [15.5, 15.7], "r²SCAN": [16.3, 17.3], "PBEsol": [16.3, 16.5], "LDA": [16.4, 16.6]}, "reversed_state's_energy_meV_per_formula_unit": {"r²SCAN+rVV10": 0.0, "r²SCAN": 0.0, "PBEsol": 0.0, "LDA": 0.0}, "r²SCAN+rVV10": {"anions'_mean_travel_against_the_cations_A": 0.686, "effective_charge_of_an_anion_over_that_travel_e": -2.0, "images": {"charge_switched_uC_per_cm2": [0.0, 7.9, 17.5, 29.8, 44.8, 62.1, 79.4, 94.4, 106.6, 116.1, 123.9], "energy_meV_per_formula_unit": [0.0, 6.8, 30.2, 70.6, 109.1, 125.4, 109.0, 70.4, 30.1, 6.8, 0.0], "largest_force_left_eV_per_A": 0.05}}, "top": {"r²SCAN+rVV10": {"a_b_c_A": [5.327, 5.03, 5.035], "volume_per_cation_site_A3": 33.72, "by_element": {"Sr": {"coordination": 6.4, "bond_A": 2.469, "bader_charge_e": 1.59}, "Zr": {"coordination": 6.0, "bond_A": 2.122, "bader_charge_e": 2.66}, "O": {"coordination": 3.0, "bond_A": 2.115, "bader_charge_e": -1.34}}, "mean_anion_shifts_from_fluorite_A": {"tetragonal_along_a": 0.342, "polar_along_c": 0.609, "antipolar_along_c": 0.61}}, "gap_eV": {"r²SCAN+rVV10": 3.57, "HSE06": 4.64}}}}, "easiest_uniform_route": {"r²SCAN+rVV10": "with the layers changing roles", "r²SCAN": "with the layers changing roles", "PBEsol": "with the layers changing roles", "HSE06": "with the layers changing roles", "r²SCAN+rVV10 in VASP": "with the layers changing roles"}, "lowest_free_path_found": {"search": "PET-MAD relaxed 8 paths, towards 2 reversed states. The one that was kept, by its r²SCAN+rVV10 top, began as the route across the cation planes, taken by single rows of oxygen. It has 12 high summits in PET-MAD, of which r²SCAN+rVV10 refined 2.", "barrier_meV_per_formula_unit": {"r²SCAN+rVV10": 29.1, "r²SCAN": 32.0, "PBEsol": 29.1, "LDA": 29.0, "HSE06": 35.8, "r²SCAN+rVV10 in VASP": 29.1}, "PET-MAD": {"deepest_well_on_the_way_under_both_polar_states_meV_per_formula_unit": 10}, "r²SCAN+rVV10": {"barrier_eV_per_cell": 0.93, "barrier_over_the_lowest_uniform_one": 0.58, "rows_of_oxygen_at_the_top": {"under a fifth of the way": 0, "on their way": 2, "over four fifths of the way": 6}}, "top": {"r²SCAN+rVV10": {"a_b_c_A": [5.288, 5.05, 5.128], "volume_per_cation_site_A3": 34.24, "by_element": {"Sr": {"coordination": 6.1, "bond_A": 2.446, "bader_charge_e": 1.6}, "Zr": {"coordination": 6.5, "bond_A": 2.138, "bader_charge_e": 2.67}, "O": {"coordination": 3.3, "bond_A": 2.139, "bader_charge_e": -1.34}}, "mean_anion_shifts_from_fluorite_A": {"tetragonal_along_a": 0.3, "polar_along_c": 0.847, "antipolar_along_c": 0.848}}, "gap_eV": {"r²SCAN+rVV10": 3.9, "HSE06": 5.01}}}, "changes": {"from": "ZrO2 with Sr on 6.25% of the cation sites and compensating vacancies on 3.12% of the O sites, stress-free", "the barrier to uniform reversal across the cation planes, in meV per formula unit": {"r²SCAN+rVV10": 7.5, "r²SCAN": 8.0, "PBEsol": 8.6, "LDA": 7.1, "HSE06": 10.4, "methods_agree_on_the_sign": "yes"}, "the barrier on the lowest free path found, in meV per formula unit": {"r²SCAN+rVV10": 7.2, "r²SCAN": 4.8, "PBEsol": 4.7, "LDA": 6.1, "HSE06": 2.7, "methods_agree_on_the_sign": "yes"}, "the polarisation that reverses across the cation planes, in μC/cm²": {"r²SCAN+rVV10": -0.3, "r²SCAN": -0.3, "PBEsol": -0.2, "LDA": -0.1, "methods_agree_on_the_sign": "too close to tell"}}, "r²SCAN+rVV10_structure_at_the_top_with_the_layers_changing_roles": {"cell_A": [[10.495, 0.0, 0.0], [0.0, 10.269, 0.0], [0.0, 0.0, 10.258]], "fractional_positions": {"Sr": "0.9948 0.9858 0.0089; 0.2447 0.2595 0.5073", "Zr": "0.0090 0.9959 0.5311; 0.9835 0.2358 0.2623; 0.9905 0.2635 0.7791; 0.0133 0.4890 0.0433; 0.9939 0.5061 0.5287; 0.9925 0.7527 0.2802; 0.0191 0.7299 0.7660; 0.2336 0.9897 0.2742; 0.2400 0.0027 0.7665; 0.2648 0.2425 0.0266; 0.2641 0.5179 0.2547; 0.2422 0.4875 0.7840; 0.2661 0.7620 0.0250; 0.2574 0.7582 0.5315; 0.5181 0.9976 0.0212; 0.5058 0.9977 0.5282; 0.4898 0.2479 0.2725; 0.4872 0.2583 0.7691; 0.5082 0.4921 0.0272; 0.5072 0.4895 0.5285; 0.4926 0.7559 0.2870; 0.4927 0.7416 0.7657; 0.7379 0.9921 0.2775; 0.7409 0.0171 0.7646; 0.7515 0.2549 0.0272; 0.7651 0.2591 0.5264; 0.7450 0.4978 0.2797; 0.7504 0.5126 0.7858; 0.7471 0.7435 0.0376; 0.7573 0.7604 0.5387", "O": "0.1624 0.1125 0.1275; 0.0825 0.1071 0.3727; 0.1668 0.0809 0.6089; 0.0924 0.1145 0.8465; 0.1129 0.3719 0.1809; 0.0977 0.3795 0.6477; 0.1453 0.3582 0.9072; 0.1669 0.6081 0.1141; 0.0975 0.5842 0.3778; 0.1533 0.6207 0.6447; 0.0879 0.5931 0.8831; 0.1166 0.8467 0.1572; 0.1382 0.8596 0.4021; 0.1070 0.8581 0.6442; 0.1525 0.8530 0.8875; 0.4294 0.1515 0.1041; 0.3392 0.1395 0.3388; 0.4153 0.1352 0.6294; 0.3399 0.1355 0.8736; 0.3601 0.3840 0.1410; 0.3982 0.3969 0.3865; 0.3652 0.3961 0.6559; 0.3963 0.3804 0.9001; 0.4083 0.6337 0.1407; 0.3357 0.6540 0.3765; 0.4094 0.6409 0.6196; 0.3441 0.6321 0.8791; 0.3601 0.8925 0.1453; 0.3907 0.8885 0.4022; 0.3602 0.8781 0.6525; 0.4180 0.8714 0.9011; 0.6658 0.1041 0.1263; 0.5813 0.1014 0.3705; 0.6634 0.1126 0.6122; 0.5922 0.1227 0.8727; 0.6075 0.3626 0.1466; 0.6523 0.3665 0.3990; 0.6101 0.3653 0.6478; 0.6475 0.3860 0.9013; 0.6564 0.6042 0.1402; 0.5887 0.6118 0.3857; 0.6536 0.6209 0.6450; 0.6006 0.6334 0.8988; 0.6023 0.8599 0.1494; 0.6437 0.8620 0.4037; 0.6099 0.8728 0.6568; 0.6976 0.8979 0.9176; 0.8979 0.1491 0.1211; 0.8317 0.1348 0.3743; 0.9147 0.1471 0.6243; 0.8393 0.1507 0.8706; 0.8550 0.3839 0.1522; 0.9179 0.3678 0.4065; 0.8499 0.3932 0.6520; 0.8961 0.3984 0.9024; 0.9099 0.6294 0.1383; 0.8436 0.6260 0.3972; 0.9009 0.6388 0.6362; 0.8492 0.6726 0.8793; 0.8518 0.8658 0.1614; 0.8914 0.8737 0.4098; 0.8639 0.8861 0.6699"}}, "run_times": ["tighter r²SCAN+rVV10 relaxations of the phases in our DFT code, 4 runs (94 atoms): 49 to 194 s each on 8 vCPUs (AMD EPYC, Intel Xeon).", "one route's r²SCAN+rVV10 relaxations and elastic bands in our DFT code, with starts and steps from PET-MAD, 3 runs (94 atoms): 736 to 854 s each on 8 vCPUs (Intel Xeon).", "a search for paths with PET-MAD, and its r²SCAN+rVV10 saddles in our DFT code, 2 runs (94 atoms): 1,104 to 1,891 s each on 16 vCPUs (AMD EPYC, Intel Xeon).", "r²SCAN+rVV10 single points in our DFT code, with a search for lower electronic states and Bader charges (94 atoms): 1,377 s on 8 vCPUs (Intel Xeon).", "the phases, bands and saddle relaxed again in r²SCAN, in our DFT code, with steps from PET-MAD (94 atoms): 1,144 s on 8 vCPUs (Intel Xeon).", "tighter r²SCAN relaxations of the phases in our DFT code (94 atoms): 148 s on 8 vCPUs (AMD EPYC).", "r²SCAN single points in our DFT code, with a search for lower electronic states (94 atoms): 593 s on 8 vCPUs (AMD EPYC).", "the phases, bands and saddle relaxed again in PBEsol, in our DFT code, with steps from PET-MAD (94 atoms): 851 s on 8 vCPUs (Intel Xeon).", "tighter PBEsol relaxations of the phases in our DFT code (94 atoms): 160 s on 8 vCPUs (AMD EPYC).", "PBEsol single points in our DFT code, with a search for lower electronic states (94 atoms): 105 s on 8 vCPUs (AMD EPYC).", "the phases, bands and saddle relaxed again in LDA, in our DFT code, with steps from PET-MAD (94 atoms): 1,484 s on 8 vCPUs (Intel Xeon).", "tighter LDA relaxations of the phases in our DFT code (94 atoms): 152 s on 8 vCPUs (AMD EPYC).", "LDA single points in our DFT code, with a search for lower electronic states (94 atoms): 120 s on 8 vCPUs (AMD EPYC 9755).", "HSE06 single points in our DFT code, with a search for lower electronic states (94 atoms): 52 s on one H100.", "r²SCAN+rVV10 single points in our DFT code, with a search for lower electronic states and Berry phases (94 atoms): 1,266 s on 8 vCPUs (AMD EPYC).", "r²SCAN single points in our DFT code, with a search for lower electronic states and Berry phases (94 atoms): 1,125 s on 8 vCPUs (AMD EPYC).", "PBEsol single points in our DFT code, with a search for lower electronic states and Berry phases (94 atoms): 1,094 s on 8 vCPUs (Intel Xeon).", "LDA single points in our DFT code, with a search for lower electronic states and Berry phases (94 atoms): 226 s on 8 vCPUs (AMD EPYC)."]}